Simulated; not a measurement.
{"formula": "DyPdAl", "space_group": "Pnma", "property": "orbital make-up of the electronic states", "method": {"name": "r²SCAN, with Löwdin's projections of the states", "program": "our DFT code", "known_error": "In our tests on 61 crystals, our DFT code and VASP agreed within 0.05 eV on a centre and 1 point on a share nine times in ten, but another choice of orbitals often changes a share by 10 to 60% of itself, and typically moves a centre by 0.1 eV, or by 0.3 for an early metal's d and 0.7 for a metal's p."}, "notes": ["Our DFT code projects the states on free atoms' orbitals, made orthogonal by Löwdin's method, and our own script averages over energy, so counts and shares are approximate.", "A shell's centre is the mean energy of the middle 80% of its filled states, over all its element's atoms, and its marks are the means around their 10% and 90% points. Its count includes its share of the bonds, so a formally empty shell has one too.", "Energies are from the Fermi level, and states are counted down to −12 eV, or −17 for Dy 5d and Al 3p. A shell may have gaps between its marks, so its centre is a mean and needn't be a level. Weight in a distant band can pull a mark far out, and the centre too.", "Densities of states are of both spins, and are converged to about 5%, except beside narrow peaks and in dips. Those at the Fermi level are averaged over about 0.1 eV, so beside a steep edge they take in its tail.", "The rest of the states lies in shells that aren't named, such as most elements' outer s, or in no orbital, as between the atoms. Most metals' empty p shells aren't projected on, so their neighbours' counts and shares take in part of that weight.", "The d shell of Dy is wide enough to take in part of the neighbours' states, so its weight in the filled states and at the Fermi level can be too high.", "The remaining notes are on the crystal's structure and ground state.", "Dy is calculated as trivalent, with its 4f electrons held in the core, so their moment and levels are left out. Its PAW file is pslibrary's, regenerated with an added f projector that was set by agreement with VASP."], "caution": "The crystal's structure or ground state is in some doubt; see the notes after the results.", "structure": {"cell": {"a": 6.872, "b": 4.429, "c": 7.732}, "sites": [["Dy", "4c", 0.0349, 0.25, 0.1793], ["Pd", "4c", 0.271, 0.25, 0.881], ["Al", "4c", 0.1416, 0.25, 0.5619]], "relaxed_in": "r²SCAN", "starting_structure": "a calculated one from the Materials Project"}, "values": {"filled_shells": {"Dy 5d": {"electrons_per_atom": 2.1, "centre_eV": -2.57, "lower_mark_eV": -5.6, "upper_mark_eV": -0.5}, "Pd 4d": {"electrons_per_atom": 9.2, "centre_eV": -3.95, "lower_mark_eV": -4.9, "upper_mark_eV": -2.9}, "Al 3p": {"electrons_per_atom": 2.3, "centre_eV": -2.77, "lower_mark_eV": -5.6, "upper_mark_eV": -0.6}}, "states_at_the_fermi_level_per_eV_per_atom": 0.42, "mean_states_per_eV_per_atom_in_ranges_from_the_fermi_level": {"−1.5 to 0 eV": 0.48, "−0.3 to 0 eV": 0.36, "0 to 0.3 eV": 0.46, "0 to 1.5 eV": 0.68}, "shares_at_the_fermi_level_percent": {"Dy 5d": 43, "Al 3p": 32, "Pd 4d": 10, "the rest": 15}, "states_at_the_fermi_level_per_eV_per_atom_of_its_element": {"Dy 5d": 0.54, "Pd 4d": 0.12, "Al 3p": 0.4}}, "ground_state": {"method": "r²SCAN", "program": "our DFT code", "energy_above_hull_meV_per_atom": 0, "magnetic_order_without_4f_moments": "none"}, "notes_on_the_results": {"notes": ["Within 1.5 eV of the Fermi level the density of states, per eV and atom and averaged over about 0.1 eV, is highest (1.21) at +1.30 eV. Within 1.5 eV of the Fermi level it is lowest (0.29) at −0.35 eV.", "The remaining notes are on the crystal's structure and ground state.", "Learned potentials relaxed some other structures of this formula and put them higher, and DFT didn't calculate them, so one may still be lower."]}, "run_times": {"this_property": ["Our DFT code, r²SCAN single point with density of states (12 atoms, 200 k-points, 1,350-point k-mesh for the density of states): 32 s on 16 vCPUs (AMD EPYC)."]}}